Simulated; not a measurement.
{"formula": "FeSnCl4", "space_group": "P2_1/c", "property": "orbital make-up of the electronic states", "method": {"name": "r²SCAN+U+rVV10 (U = 2.5 eV on Fe), with Löwdin's projections of the states", "program": "our DFT code", "known_error": "In our tests on eleven compounds of Cr to Ni, VASP's U, which acts on other orbitals than our DFT code's, gave the d states 1 to 9 points more of the valence edge, in one made the lowest empty state another band's, and moved the d states' centre up by up to 0.4 eV and the anion's p down by up to 0.6 in the five where those were compared, while another choice of orbitals often changes a share by 10 to 60% of itself."}, "notes": ["Our DFT code projects the states on free atoms' orbitals, made orthogonal by Löwdin's method, and our own script averages over energy, so counts and shares are approximate.", "A shell's centre is the mean energy of the middle 80% of its filled states, over all its element's atoms, and its marks are the means around their 10% and 90% points. Its count includes its share of the bonds, so a formally empty shell has one too.", "Energies are from the valence-band top, and states are counted down to −12 eV, or −17 for Sn 5s, Sn 5p and Cl 3p. A shell may have gaps between its marks, so its centre is a mean and needn't be a level. Weight in a distant band can pull a mark far out, and the centre too.", "The U lowers the filled states of the shell that it acts on and raises the empty ones, so these figures depend on its size.", "The shares of the highest filled and the lowest empty state are means over any states that are degenerate with them. Those within 0.3 eV can differ, since a flatter band nearby can outweigh that state.", "The rest of the states lies in shells that aren't named, such as most elements' outer s, or in no orbital, as between the atoms. Most metals' empty p shells aren't projected on, so their neighbours' counts and shares take in part of that weight.", "These states are calculated without spin–orbit coupling, which would split Sn 5p.", "The remaining notes are on the crystal's structure and ground state.", "In our tests on five chlorides and bromides, the gap in r²SCAN with a U was up to 1.5 eV too narrow.", "r²SCAN+U+rVV10 can choose the wrong magnetic order, or give one to a crystal that really has none."], "caution": "The crystal's structure or ground state is in some doubt; see the notes after the results.", "structure": {"cell": {"a": 6.462, "b": 6.098, "c": 15.974, "beta": 107}, "sites": [["Fe", "4e", 0.0922, -0.2397, 0.0636], ["Sn", "4e", 0.34, 0.7791, 0.8271], ["Cl", "4e", -0.0515, 0.4213, 0.3009], ["Cl", "4e", 0.1228, 0.5679, -0.073], ["Cl", "4e", 0.4449, 0.6072, 0.1623], ["Cl", "4e", 0.2609, 0.0708, 0.0206]], "relaxed_in": "r²SCAN+U+rVV10 (U = 2.5 eV on Fe)", "starting_structure": "a calculated one from the Alexandria database"}, "values": {"filled_shells": {"Fe 3d": {"electrons_per_atom": 6.2, "centre_eV": -3.68, "lower_mark_eV": -5.5, "upper_mark_eV": -0.5}, "Sn 5s": {"electrons_per_atom": 1.9, "centre_eV": -4.77, "lower_mark_eV": -7.9, "upper_mark_eV": -0.7}, "Sn 5p": {"electrons_per_atom": 1.3, "centre_eV": null, "lower_mark_eV": null, "upper_mark_eV": -1.5}, "Cl 3p": {"electrons_per_atom": 5.5, "centre_eV": -2.87, "lower_mark_eV": -5.0, "upper_mark_eV": -1.3}}, "shares_within_0.3_eV_of_the_valence_band_top_percent": {"Fe 3d": 63, "Cl 3p": 25, "Sn 5s": 8, "Sn 5p": 3, "the rest": 1}, "shares_within_0.3_eV_of_the_conduction_band_bottom_percent": {"Fe 3d": 80, "Sn 5p": 10, "Cl 3p": 5, "the rest": 5}, "shares_of_the_highest_filled_state_percent": {"Fe 3d": 57, "Cl 3p": 30, "Sn 5s": 10, "Sn 5p": 2, "the rest": 1}, "shares_of_the_lowest_empty_state_percent": {"Fe 3d": 70, "Sn 5p": 19, "Cl 3p": 4, "the rest": 7}}, "ground_state": {"method": "r²SCAN+U+rVV10", "program": "our DFT code", "energy_above_hull_meV_per_atom": 26, "magnetic_order": "antiferromagnetic", "kind_of_order_is_decided_in_this_method": false}, "notes_on_the_results": {"notes": ["Part of Sn 5p lies far down, among the s bands, which pull its lower mark down to −15.2 eV, and can pull its centre too, which comes out at −5.19 eV, so neither is given as a value.", "The remaining notes are on the crystal's structure and ground state.", "The crystal's relaxation moved far from the starting structure.", "The magnetic order is undecided, since the lowest states are too close to rank with confidence.", "The pattern of the opposed spins is in doubt, since the order that was lowest in rougher runs seems to lack a change of structure by which the ground state gained. The gap depends on the order: in r²SCAN+U+rVV10 and on the same k-points, another state, with a net moment of 4.0 μB per formula unit, has a gap that is 0.10 eV narrower.", "The electrons with a U may settle in several states, and this is the lowest that a search found in this cell."]}, "run_times": {"this_property": ["Our DFT code, r²SCAN+U+rVV10 single point with density of states (24 atoms, 48 k-points, 324-point k-mesh for the density of states, spin-polarised): 10 min on 16 vCPUs (Intel Xeon)."]}}